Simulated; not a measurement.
{"formula": "Pd3Sn2Ge", "space_group": "P2_1/m", "property": "relaxed structure and formation energy", "method": {"name": "r²SCAN", "program": "dft", "known_error": "On alloys and other crystals with few anions or none in our tests, it missed measured formation enthalpies by 0.05 eV per atom and volumes by 1.5% on average. Its competing phases and elements may have used any of our builds. Put on one zero, their energies agreed within 0.13 meV per atom in nine of ten, but about one magnetic run in fifty ended in another state."}, "notes": ["A learned potential took the relaxation's first steps, and DFT finished it. No distortion of lower symmetry was looked for, except any that an order of spins or orbitals brings, so the crystal may be unstable against one.", "The values with spin–orbit coupling rest on a further run, with no atom moved. All the others leave it out.", "The hull is built from a list of measured and predicted phases of these elements, in the same method. Most of those were relaxed by a learned potential and then loosely by DFT, which in a few left the potential's cell as it was.", "In our tests the cohesive energies of 22 transition metals missed by 0.4 eV per atom on average, and a compound carries its elements' errors in proportion.", "The states at the Fermi level are averaged over about 0.1 eV.", "A label such as Pd1 counts that element's sites, in the structure's order.", "The formation energy is relative to fcc Pd (ferromagnetic in r²SCAN, unlike the real metal; the moments lower that metal by about 10 meV per Pd atom), grey Sn and diamond Ge.", "Our list of phases has no other structure of this formula, so none was compared.", "r²SCAN puts grey tin, the reference for Sn, about 0.1 eV per atom too far below white tin, the metal (against the real difference in Mehl et al., arXiv:2010.07168). So a metal's formation energy can be about 0.1 eV too high for each Sn atom, as our fit to measured intermetallics also finds, with a wide scatter. That changes its energy above the hull only where elemental Sn is a competing phase."], "values": {"formation_energy_eV_per_atom": -0.412, "energy_above_hull_meV_per_atom": 63, "cohesive_energy_eV_per_atom": 4.2, "band_gap_eV": 0.0, "states_at_fermi_level_per_eV_per_atom": 0.32, "unenhanced_sommerfeld_coefficient_mJ_per_K2_per_mol_of_atoms": 0.74, "density_g_per_cm3": 9.46, "volume_Å3_per_atom": 18.4, "magnetic_order": "none", "formation_energy_with_spin_orbit_eV_per_atom": -0.407, "band_gap_with_spin_orbit_eV": 0.0, "states_at_fermi_level_with_spin_orbit_per_eV_per_atom": 0.32, "dimensions_of_bonding": 3, "is_polar": false, "nearest_neighbours_Å": {"Pd–Ge": 2.51, "Pd–Sn": 2.66}, "neighbours": {"Pd1": "2 Ge at 2.64 Å, 4 Sn (1 at 2.71, 2 at 2.80 and 1 at 2.82 Å) and 3 Pd (2 at 2.92 and 1 at 3.04 Å)", "Pd2": "1 Ge at 2.51 Å, 5 Sn (2 at 2.66, 2 at 2.77 and 1 at 2.95 Å) and 2 Pd at 2.92 Å", "Pd3": "3 Ge (2 at 2.54 and 1 at 2.63 Å), 3 Sn (1 at 2.67 and 2 at 2.75 Å) and 4 Pd (1 at 3.04, 1 at 3.14 and 2 at 3.21 Å)", "Sn1": "6 Pd at 2.66 to 2.75 Å and 2 Sn at 3.26 Å", "Sn2": "6 Pd at 2.77 to 2.95 Å and 2 Sn at 3.26 Å", "Ge": "6 Pd at 2.51 to 2.64 Å [distorted trigonal prism]"}, "shortest_distances_of_other_pairs_Å": {"Ge–Ge": 3.06, "Sn–Ge": 3.76}, "lowest_mixture_of_other_formulas": [{"formula": "PdSn", "space_group": "Pnma", "share_of_atoms": 0.667, "formation_energy_eV_per_atom": -0.503, "structure_is_from": "the Materials Project"}, {"formula": "PdGe", "space_group": "Pnma", "share_of_atoms": 0.333, "formation_energy_eV_per_atom": -0.418, "structure_is_from": "the Materials Project"}], "energy_above_that_mixture_meV_per_atom": 63}, "structure": {"cell": {"a": 6.422, "b": 3.59, "c": 9.811, "beta": 102.46}, "sites": [["Pd", "2e", 0.0844, 0.25, 0.1929], ["Pd", "2e", 0.2779, 0.25, 0.8199], ["Pd", "2e", 0.2938, 0.25, 0.5022], ["Sn", "2e", 0.5115, 0.25, 0.2985], ["Sn", "2e", 0.7299, 0.25, 0.9657], ["Ge", "2e", 0.9617, 0.25, 0.6183]], "relaxed_in": "r²SCAN", "before_relaxation": {"source": "a calculated one from the Alexandria database", "space_group": "P2_1/m", "cell": {"a": 6.46, "b": 3.637, "c": 9.863, "beta": 102.13}, "sites": [["Pd", "2e", 0.085, 0.25, 0.1946], ["Pd", "2e", 0.2741, 0.25, 0.8206], ["Pd", "2e", 0.2965, 0.25, 0.5035], ["Sn", "2e", 0.5132, 0.25, 0.2972], ["Sn", "2e", 0.7317, 0.25, 0.9651], ["Ge", "2e", 0.9591, 0.25, 0.6169]]}}, "notes_on_the_results": {"notes": ["No lower state came from starting with parallel spins."]}, "run_times": {"relaxation_and_ground_state": ["The learned potential PET-MAD, first guess at the structure, which DFT may not use (12 atoms): 15 s on 4 vCPUs (AMD EPYC).", "r²SCAN single point, 2 runs (12 atoms): 22 s (150 k-points, light settings) and 23 s (48 k-points, spin-polarised) on 4 vCPUs (Intel Xeon).", "r²SCAN single point, 3 runs (12 atoms): from 8 s (150 k-points, spin-polarised, light settings) to 28 s (392 k-points) on 16 vCPUs, summing to 50 s.", "r²SCAN relaxation, 2 runs (12 atoms, 6 steps): 25 s (168 k-points) and 38 s (392 k-points) on 16 vCPUs (Intel Xeon).", "r²SCAN single point with band energies (12 atoms, 192 k-points, bands at 288 k-points): 16 s on 16 vCPUs (AMD EPYC).", "r²SCAN single point with density of states (12 atoms, 80 k-points, 640-point k-mesh for the density of states): 24 s on 16 vCPUs (Intel Xeon).", "r²SCAN+SOC single point with density of states (12 atoms, 80 k-points, 640-point k-mesh for the density of states): 68 s on 16 vCPUs (Intel Xeon).", "Together these used 63 vCPU-minutes."]}}